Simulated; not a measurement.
{"material": "amorphous SiO₂/largely crystalline HfO₂ with an oxide layer of 75% Al and 25% Ce", "family": "dipole layers between amorphous silica and largely crystalline hafnia", "design": {"dopant": "Al", "codopant": "Ce", "share": 25}, "added_cations_1e14_per_cm2": {"Al": 5.44, "Ce": 1.81}, "method": "Learned potentials made this structure. NEP89 quenched the two films, and PET-MAD relaxed them, and then, with every mass set to 25 u, melted the middle of the stack at 5000 K, held it at 3200 K for 4.5 ps, cooled it to 1400 K in 9 ps and then to 100 K, and relaxed it. r²SCAN at 500 eV (PAW, Γ point, dipole correction) then relaxed it for up to 12 steps, towards 0.12 eV/Å. Atoms tagged 0 stayed where the potentials put them, and those tagged 2 moved as one body. The undoped stacks' and crystalline oxides' values were calculated beforehand in the DFT code, with the same PAW files. A threshold shift is the vacuum step of a blank, which is the same stack with a layer of HfO₂, less this stack's.", "check_against_measurements": "This method missed its check: for six elements, differences between mean shifts were 0.32 V off, where 0.25 was allowed and predicting no change gives 0.44. That supports a large change's direction, and not its size. The other quantities are unchecked. Measured with Al alone, in other stacks: +40 mV for each 10¹⁴/cm² (Suarez-Segovia et al., IEEE Electron Device Letters), and +0.12 V for 0.56 nm of its oxide (Zheng et al., IEEE Transactions on Electron Devices, 2022). No measured shift was compared for Ce.", "limits": "There is no silicon channel, gate metal or fixed charge, and the layer was put at the interface by hand. The potentials have no explicit long-range electrostatics. PET-MAD's energies favour large dipoles more than r²SCAN's do, so it probably exaggerates differences between layers. The slab's free faces can set its gap. The melt's height is fixed by an assumed volume for each oxide, which the added thickness mostly repeats.", "note": "This is one small glass. Its step scatters from glass to glass by 0.6 to 1.2 V, depending on the layer, so only the mean of many is a prediction. A state's shares are as the DFT code divides it among the atoms, and another division would give other shares.", "zero_of_the_shifts": "The blank only adds HfO₂ to HfO₂, which should shift nothing, yet its vacuum step lies 0.26 ± 0.05 V from that of the stack with no layer, for an unknown cause. So the zero of these shifts is unsure by about that much, and those from the blank were mostly more negative than the measured ones. This layer's mean shift is negative from the blank and positive from the stack with no layer, so the calculation doesn't show which way it moves a threshold.", "threshold_shift_of_all_cells_V": {"mean": -0.021, "standard_error": 0.073, "cells": 122, "mean_from_the_stack_with_no_layer": 0.248}, "r2SCAN": {"vacuum_step_hafnia_less_silica_eV": -2.266, "slab_gap_eV": 1.658, "highest_filled_state_shares": {"Si": 0.03, "O": 0.95, "Hf": 0.01, "Ce": 0.01, "Al": 0.01}, "lowest_empty_state_shares": {"Si": 0.0, "O": 0.03, "Hf": 0.0, "Ce": 0.96, "Al": 0.0}, "threshold_shift_V": 1.106, "largest_force_left_eV_per_angstrom": 0.08, "dopants": {"Al": {"effective_coordination_number": 4.09, "oxygen_bond_angstrom": 1.776, "share_of_its_oxygens_on_Si": 0.35, "share_of_its_oxygens_on_Hf": 0.65}, "Ce": {"effective_coordination_number": 4.3, "oxygen_bond_angstrom": 2.209, "share_of_its_oxygens_on_Si": 0.36, "share_of_its_oxygens_on_Hf": 0.64}}, "Si_O_Si_bridges": 42, "oxygens_on_one_Si": 12, "O_O_bonds": 0}, "structure_from_the_learned_potentials": {"cell_angstrom": [10.5, 10.5, 29.0], "elements": "Si Si O O Si O Si O Si Si O O O O O O Si O O Si O O Si O O O O O Si O O O O Si O O Si Si O O Si O Si Si O O Si Si O O O O O O Si O O O O O O O Si O O Si O Si Si O O Si O O O O O O Hf O Hf O O O Hf O O O O O O O Hf O O Hf O O O Hf O Hf Hf Hf Hf O Hf O Hf Hf O Hf O O O O O Hf O O Hf Hf O O Hf Hf O O O O O O O O O Hf Hf O O O Hf O Hf Hf Ce Al Al Ce O O Al O Al O O Al O O O O O Al O O O", "tags": "010100001110000111011110010011111110011000011100010101100011100111101110222111122111211111221222111121221221211221212112212121111211122211211112111111111111111111111", "positions_angstrom": [[4.026, 0.804, 6.27], [8.045, 2.724, 12.37], [7.85, 9.579, 5.424], [8.141, 6.408, 10.008], [6.425, 9.243, 6.182], [7.815, 1.216, 8.638], [9.622, 6.257, 6.099], [5.628, 2.714, 8.917], [4.791, 7.74, 10.974], [2.633, 2.88, 10.798], [2.081, 6.105, 12.408], [0.784, 2.546, 5.579], [5.471, 4.987, 5.63], [0.204, 5.222, 5.399], [9.85, 6.064, 7.718], [5.868, 7.647, 9.766], [6.704, 1.815, 9.691], [1.686, 10.09, 9.779], [6.724, 6.075, 7.691], [6.7, 6.341, 9.288], [10.09, 4.238, 9.565], [3.668, 4.003, 10.305], [10.371, 4.22, 11.156], [9.876, 7.841, 5.752], [8.093, 5.905, 5.59], [4.649, 9.271, 11.475], [2.8, 4.302, 5.518], [1.184, 4.244, 7.592], [8.638, 6.452, 11.571], [5.839, 0.677, 10.423], [1.342, 6.155, 9.618], [2.346, 1.967, 9.485], [1.022, 8.625, 17.278], [4.805, 4.08, 9.188], [5.867, 5.082, 9.84], [3.598, 0.368, 7.803], [8.024, 10.09, 8.547], [1.929, 6.871, 10.988], [5.21, 6.954, 12.295], [4.524, 2.376, 6.114], [1.084, 0.961, 5.882], [5.212, 10.276, 5.798], [9.383, 9.387, 5.994], [8.66, 9.406, 11.468], [6.872, 3.39, 13.297], [3.253, 2.228, 12.144], [1.238, 4.073, 5.98], [2.177, 0.593, 8.592], [4.113, 4.438, 7.771], [2.806, 2.645, 15.987], [6.049, 7.687, 5.783], [3.382, 7.258, 10.398], [2.629, 0.649, 5.402], [8.27, 9.344, 9.912], [3.723, 8.564, 15.673], [6.734, 9.429, 7.784], [9.28, 9.691, 7.599], [1.032, 0.646, 7.47], [7.499, 2.557, 10.872], [1.331, 3.626, 11.365], [1.099, 8.206, 11.354], [10.432, 10.447, 5.301], [4.257, 4.004, 6.214], [7.278, 9.871, 12.171], [10.098, 5.738, 11.658], [1.113, 9.816, 11.307], [10.035, 10.277, 11.536], [0.467, 5.274, 8.612], [5.771, 10.36, 11.818], [8.921, 7.951, 12.067], [1.936, 10.47, 12.55], [6.55, 6.152, 6.097], [5.555, 9.721, 22.887], [8.021, 8.302, 21.545], [3.005, 9.844, 23.0], [8.9, 8.486, 16.943], [6.292, 10.012, 19.334], [0.295, 1.271, 20.963], [4.952, 1.305, 19.079], [0.028, 9.872, 23.044], [9.857, 1.298, 22.691], [1.172, 9.884, 19.378], [0.274, 8.181, 21.023], [3.646, 2.806, 19.343], [9.624, 4.635, 22.558], [3.745, 10.131, 18.564], [6.275, 8.454, 17.329], [1.326, 6.537, 19.265], [5.156, 5.471, 14.478], [0.327, 4.567, 20.888], [3.116, 6.502, 22.928], [8.045, 4.45, 21.374], [7.515, 10.027, 17.437], [0.62, 2.961, 22.837], [8.49, 6.327, 23.018], [6.776, 9.906, 21.318], [0.28, 2.39, 15.236], [6.148, 1.209, 17.414], [5.442, 4.982, 20.919], [1.676, 6.147, 17.1], [5.584, 1.246, 21.082], [4.928, 8.31, 18.722], [4.26, 8.184, 22.439], [1.95, 2.957, 21.312], [9.345, 1.093, 15.112], [2.772, 8.211, 21.025], [1.661, 9.908, 21.394], [8.955, 1.081, 17.269], [4.312, 0.998, 22.691], [4.875, 4.475, 18.932], [8.987, 9.812, 19.159], [9.682, 7.977, 22.596], [0.43, 6.387, 22.9], [8.9, 6.616, 19.748], [2.85, 4.749, 21.084], [8.283, 1.429, 13.34], [5.837, 1.688, 23.699], [4.088, 4.197, 15.82], [5.441, 8.154, 20.776], [8.707, 2.907, 23.4], [6.986, 6.276, 21.501], [9.91, 4.874, 18.978], [8.095, 0.817, 21.97], [9.368, 2.791, 19.08], [4.379, 4.885, 22.593], [7.56, 2.816, 17.668], [0.84, 4.199, 17.595], [7.437, 0.031, 15.462], [5.726, 4.092, 17.093], [3.536, 2.962, 22.762], [7.689, 5.809, 15.232], [5.676, 6.412, 18.768], [2.402, 5.306, 15.297], [5.608, 6.714, 22.875], [2.79, 1.093, 21.17], [1.743, 6.412, 21.33], [6.477, 1.618, 14.583], [7.794, 2.712, 15.684], [6.068, 4.24, 23.379], [6.29, 2.937, 19.302], [10.183, 0.931, 18.938], [8.147, 4.698, 18.016], [10.201, 8.048, 18.902], [6.897, 2.755, 22.46], [7.505, 6.508, 17.063], [6.826, 5.08, 13.873], [1.806, 6.466, 14.078], [2.995, 1.236, 13.939], [10.338, 9.942, 14.98], [3.389, 5.066, 17.652], [4.766, 7.121, 13.918], [1.22, 1.182, 17.634], [2.15, 10.064, 17.669], [7.6, 5.711, 12.488], [4.789, 2.58, 14.765], [1.228, 2.724, 16.652], [3.009, 10.01, 15.911], [3.532, 7.742, 17.11], [5.205, 8.437, 15.023], [0.589, 7.04, 15.196], [9.483, 3.36, 12.18], [10.379, 8.484, 15.877], [3.073, 7.691, 14.38], [10.113, 6.396, 17.544], [5.292, 0.622, 13.164]]}, "structure_after_r2SCAN": {"cell_angstrom": [10.5, 10.5, 29.0], "elements": "Si Si O O Si O Si O Si Si O O O O O O Si O O Si O O Si O O O O O Si O O O O Si O O Si Si O O Si O Si Si O O Si Si O O O O O O Si O O O O O O O Si O O Si O Si Si O O Si O O O O O O Hf O Hf O O O Hf O O O O O O O Hf O O Hf O O O Hf O Hf Hf Hf Hf O Hf O Hf Hf O Hf O O O O O Hf O O Hf Hf O O Hf Hf O O O O O O O O O Hf Hf O O O Hf O Hf Hf Ce Al Al Ce O O Al O Al O O Al O O O O O Al O O O", "tags": "010100001110000111011110010011111110011000011100010101100011100111101110222111122111211111221222111121221221211221212112212121111211122211211112111111111111111111111", "positions_angstrom": [[4.026, 0.804, 6.27], [8.116, 2.624, 12.317], [7.85, 9.579, 5.424], [8.196, 6.355, 9.972], [6.425, 9.243, 6.182], [7.815, 1.216, 8.638], [9.622, 6.257, 6.099], [5.628, 2.714, 8.917], [4.814, 7.724, 10.876], [2.684, 2.85, 10.792], [2.186, 5.998, 12.268], [0.784, 2.546, 5.579], [5.471, 4.987, 5.63], [0.204, 5.222, 5.399], [9.85, 6.064, 7.718], [5.943, 7.656, 9.728], [6.72, 1.828, 9.683], [1.688, 10.064, 9.761], [6.724, 6.075, 7.691], [6.738, 6.321, 9.277], [10.143, 4.21, 9.585], [3.669, 4.013, 10.297], [10.427, 4.157, 11.171], [9.876, 7.841, 5.752], [8.093, 5.905, 5.59], [4.639, 9.244, 11.401], [2.8, 4.302, 5.518], [1.184, 4.244, 7.592], [8.68, 6.378, 11.53], [5.897, 0.696, 10.475], [1.335, 6.183, 9.581], [2.357, 1.956, 9.484], [1.09, 8.371, 17.109], [4.811, 4.085, 9.181], [5.873, 5.087, 9.838], [3.598, 0.368, 7.803], [8.024, 10.09, 8.547], [2.004, 6.852, 10.911], [5.213, 6.887, 12.169], [4.524, 2.376, 6.114], [1.084, 0.961, 5.882], [5.212, 10.276, 5.798], [9.383, 9.387, 5.994], [8.664, 9.325, 11.449], [6.961, 3.254, 13.283], [3.36, 2.161, 12.092], [1.238, 4.073, 5.98], [2.177, 0.593, 8.592], [4.113, 4.438, 7.771], [2.996, 2.454, 15.953], [6.049, 7.687, 5.783], [3.421, 7.255, 10.258], [2.629, 0.649, 5.402], [8.274, 9.324, 9.9], [3.786, 8.398, 15.549], [6.734, 9.429, 7.784], [9.28, 9.691, 7.599], [1.032, 0.646, 7.47], [7.561, 2.593, 10.82], [1.376, 3.541, 11.408], [1.183, 8.164, 11.375], [10.432, 10.447, 5.301], [4.257, 4.004, 6.214], [7.259, 9.71, 12.16], [10.134, 5.663, 11.694], [1.119, 9.768, 11.273], [10.04, 10.202, 11.524], [0.467, 5.274, 8.612], [5.788, 10.285, 11.798], [8.971, 7.874, 12.031], [1.925, 10.46, 12.506], [6.55, 6.152, 6.097], [5.771, 9.416, 22.696], [8.237, 7.997, 21.354], [3.222, 9.54, 22.809], [8.979, 8.162, 16.784], [6.449, 9.757, 19.127], [0.503, 0.971, 20.777], [5.11, 1.016, 18.894], [0.245, 9.567, 22.852], [10.073, 0.993, 22.5], [1.327, 9.565, 19.21], [0.491, 7.865, 20.843], [3.785, 2.516, 19.191], [9.84, 4.33, 22.367], [3.879, 9.86, 18.414], [6.392, 8.167, 17.15], [1.49, 6.254, 19.082], [5.326, 5.426, 14.447], [0.539, 4.266, 20.703], [3.333, 6.197, 22.737], [8.261, 4.145, 21.183], [7.652, 9.729, 17.213], [0.837, 2.656, 22.646], [8.706, 6.023, 22.827], [6.993, 9.601, 21.126], [0.598, 1.944, 15.043], [6.271, 0.966, 17.174], [5.659, 4.67, 20.73], [1.758, 5.852, 16.937], [5.801, 0.941, 20.891], [5.065, 8.054, 18.551], [4.476, 7.879, 22.248], [2.166, 2.652, 21.12], [9.483, 0.827, 14.916], [2.989, 7.906, 20.834], [1.878, 9.603, 21.203], [9.122, 0.765, 17.104], [4.528, 0.693, 22.5], [5.007, 4.199, 18.772], [9.135, 9.498, 19.022], [9.898, 7.672, 22.404], [0.646, 6.083, 22.708], [9.051, 6.302, 19.647], [3.067, 4.444, 20.893], [8.333, 1.27, 13.213], [6.054, 1.383, 23.508], [4.232, 4.044, 15.699], [5.647, 7.882, 20.588], [8.924, 2.603, 23.208], [7.202, 5.971, 21.31], [10.035, 4.57, 18.844], [8.312, 0.513, 21.778], [9.499, 2.473, 18.936], [4.596, 4.58, 22.402], [7.749, 2.526, 17.545], [0.926, 3.904, 17.405], [7.581, -0.22, 15.285], [5.891, 3.895, 16.946], [3.752, 2.657, 22.571], [7.932, 5.496, 15.119], [5.786, 6.144, 18.599], [2.528, 5.064, 15.119], [5.825, 6.409, 22.684], [3.006, 0.788, 20.979], [1.96, 6.107, 21.139], [6.575, 1.443, 14.549], [8.03, 2.454, 15.573], [6.284, 3.936, 23.188], [6.42, 2.641, 19.116], [10.319, 0.616, 18.787], [8.272, 4.41, 17.923], [10.346, 7.756, 18.767], [7.114, 2.45, 22.269], [7.589, 6.193, 16.92], [6.932, 4.941, 13.788], [1.908, 6.256, 13.941], [3.043, 1.152, 13.879], [10.345, 9.614, 14.788], [3.502, 4.832, 17.528], [4.862, 7.022, 13.801], [1.372, 0.916, 17.536], [2.265, 9.779, 17.539], [7.598, 5.647, 12.406], [4.92, 2.481, 14.647], [1.392, 2.421, 16.53], [3.05, 9.823, 15.808], [3.636, 7.544, 16.97], [5.258, 8.361, 14.882], [0.676, 6.738, 15.077], [9.553, 3.27, 12.196], [10.448, 8.187, 15.718], [3.145, 7.498, 14.29], [10.215, 6.107, 17.429], [5.318, 0.491, 13.177]]}, "run_times": ["melt and quench of 2 cells with the learned potential PET-MAD, 64 runs (165 atoms): 2,062 to 5,563 s each on 4 vCPUs (AMD EPYC, Intel Xeon).", "r²SCAN relaxation, 128 runs (165 atoms): 349 to 7,947 s each on 16 vCPUs (AMD EPYC, Intel Xeon).", "HSE06 single point, 4 runs (165 atoms): 695 to 924 s each on 16 vCPUs (AMD EPYC)."]}